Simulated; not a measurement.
{"formula": "Sm2CoMnO6", "space_group": "P2_1/c", "property": "electric field gradients and quadrupole couplings", "method": {"name": "r²SCAN+U (U = 2.3 eV on Co and 1.7 eV on Mn)", "program": "our DFT code", "known_error": "In our tests on 74 crystals, none a known magnet or with a U, 83 quadrupole couplings lay typically 10% from the measured ones, but small ones can be far off, and in four salts with nearly degenerate d orbitals Fe's Mössbauer splittings were mostly 1.6 to 3 times too large."}, "notes": ["The gradients are for atoms at rest. Vzz is the tensor's principal value of largest size. A coupling is the size of eQVzz/h, for the isotope's tabulated quadrupole moment Q (Stone, IAEA, INDC(NDS)-0833, 2021). A site's number counts its element's sites in the structure's order.", "The gradients are those of the magnetic state, whose order, uneven filling of the orbitals or slight distortion can give a site a gradient or an asymmetry that the structure's symmetry forbids. Where it makes a site's atoms differ, the largest is given. An NQR line leaves out the hyperfine field of that order, which would split it.", "Any hyperfine field from the 4f moments of Sm is left out.", "The remaining notes are on the crystal's structure and ground state.", "Sm is calculated as trivalent, with its 4f electrons held in the core, so their moment and levels are left out. Its PAW file is pslibrary's, regenerated with an added f projector that was set by agreement with VASP.", "Sm's empty 4f level may really lie below the conduction band, and narrow the gap.", "In our tests on oxides, the gap in r²SCAN with a U missed measured ones by 0.5 eV on average, and was about as often too wide as too narrow.", "r²SCAN+U can choose the wrong magnetic order, or give one to a crystal that really has none."], "caution": "The crystal's structure or ground state is in some doubt; see the notes after the results.", "structure": {"cell": {"a": 5.343, "b": 5.582, "c": 9.304, "beta": 124.99}, "sites": [["Sm", "4e", 0.2339, 0.0622, 0.7495], ["Co", "2a", 0, 0, 0], ["Mn", "2d", 0.5, 0, 0.5], ["O", "4e", 0.1655, 0.1932, 0.4539], ["O", "4e", 0.2601, 0.7146, 0.4497], ["O", "4e", 0.3516, 0.0264, 0.2591]], "relaxed_in": "r²SCAN+U (U = 2.3 eV on Co and 1.7 eV on Mn)", "starting_structure": "a calculated one from the Materials Project"}, "values": {"sites": {"Sm": {"Vzz_1e21_V_per_m2": null}, "Co": {"Vzz_1e21_V_per_m2": 10.7, "asymmetry": 0.24, "Vzz_axis": "at 59° to its shortest bond (to O)", "isotope": "59Co", "quadrupole_coupling_size_MHz": 108, "highest_NQR_line_MHz": 23.1}, "Mn": {"Vzz_1e21_V_per_m2": 0.96, "asymmetry": 0.52, "isotope": "55Mn", "quadrupole_coupling_size_MHz": 7.7, "highest_NQR_line_MHz": 2.2}, "O1": {"Vzz_1e21_V_per_m2": 6.97, "asymmetry": 0.21, "isotope": "17O", "quadrupole_coupling_size_MHz": 4.31, "highest_NQR_line_MHz": 1.28}, "O2": {"Vzz_1e21_V_per_m2": 7.44, "asymmetry": 0.25, "isotope": "17O", "quadrupole_coupling_size_MHz": 4.61, "highest_NQR_line_MHz": 1.37}, "O3": {"Vzz_1e21_V_per_m2": 7.09, "asymmetry": 0.11, "isotope": "17O", "quadrupole_coupling_size_MHz": 4.39, "highest_NQR_line_MHz": 1.31}}}, "ground_state": {"method": "r²SCAN+U", "program": "our DFT code", "energy_above_hull_meV_per_atom": 0, "magnetic_order_without_4f_moments": "ferromagnetic"}, "notes_on_the_results": {"notes": ["In 10²¹ V/m², Vzz comes out as −11.6 (asymmetry 0.10) at Sm. That isn't given as a value, since the 4f electrons are frozen as a round shell, which leaves out their own gradient.", "By Löwdin's projections, Co's d orbitals hold 7.22 electrons, and dxy + dx²−y² − (dxz + dyz)/2 − dz² is +0.41, with z along the axis of Vzz. These counts move charge from anions to cations, so they compare only between sites with like neighbours, and to about 0.03 electron. A positive imbalance makes Vzz more positive, but uneven p orbitals, which aren't counted, often outweigh it.", "The remaining notes are on the crystal's structure and ground state.", "The electrons with a U may settle in several states, and this is the lowest that a search found in this cell."]}, "run_times": {"this_property": ["Our DFT code, r²SCAN+U single point with electric field gradients (20 atoms, 200 k-points, spin-polarised): 47 s on 16 vCPUs (AMD EPYC).", "Our DFT code, r²SCAN+U single point (20 atoms, 200 k-points, spin-polarised): 71 s on 16 vCPUs (AMD EPYC).", "Together these used 31 vCPU-minutes."]}}